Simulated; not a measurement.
{"formula": "ScPd5Se", "space_group": "P4/mmm", "property": "Bader charges", "method": {"name": "r²SCAN, with Bader's analysis of the density", "program": "our DFT code", "known_error": "In our tests on over 100 crystals, our DFT code's and VASP's mean charges of an element differed by 0.01 e in the median, and by about 0.3 e at most, in perchlorates, where our DFT code's match a calculation with all the electrons."}, "notes": ["Sites are numbered by element in the order of the structure's list, and are given only where an element's atoms differ by 0.05 e or more.", "A Bader charge is not an oxidation state: in a salt it's usually smaller, and in an alloy it also counts how the atoms share the space.", "Our own script averages the atoms' charges, and gives any maximum of the density on a bond between two like atoms of a non-metal or metalloid to those atoms.", "Electrons between the atoms, as in an electride, count as an atom's unless the density has a maximum there."], "values": {"mean_charges_e": {"Sc": 1.69, "Pd": -0.3, "Se": -0.21}, "charges_of_unlike_sites_e": {"Pd1": -0.48, "Pd2": -0.25}, "mean_basin_volumes_Å3": {"Sc": 9.8, "Pd": 17.6, "Se": 17.0}}, "structure": {"cell": {"a": 4.028, "c": 7.091}, "sites": [["Sc", "1a", 0, 0, 0], ["Pd", "1c", 0.5, 0.5, 0], ["Pd", "4i", 0, 0.5, 0.2745], ["Se", "1d", 0.5, 0.5, 0.5]], "relaxed_in": "r²SCAN", "starting_structure": "a calculated one from the Open Quantum Materials Database"}, "ground_state": {"method": "r²SCAN", "program": "our DFT code", "energy_above_hull_meV_per_atom": 30, "magnetic_order": "none"}, "run_times": {"this_property": ["Our DFT code, r²SCAN single point with Bader charges (7 atoms, 720 k-points): 19 s on 4 vCPUs (AMD EPYC)."]}}